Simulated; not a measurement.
{"formula": "Li2CmMo4PoO16", "space_group": "P-4", "property": "electric field gradients and quadrupole couplings", "method": {"name": "r²SCAN", "program": "dft", "known_error": "In our tests on 74 crystals, none a known magnet or with a U, 83 quadrupole couplings lay typically 10% from the measured ones, but small ones can be far off, and in four salts with nearly degenerate d orbitals Fe's Mössbauer splittings were mostly 1.6 to 3 times too large."}, "notes": ["The gradients are for atoms at rest. Vzz is the tensor's principal value of largest size. A coupling is the size of eQVzz/h, for the isotope's tabulated quadrupole moment Q (Stone, IAEA, INDC(NDS)-0833, 2021). A site's number counts its element's sites in the structure's order.", "Spin–orbit coupling is left out, which can move the gradients at and beside Cm and Po. In our tests it moved some heavy elements' by next to nothing, and Bi's in Bi₂Se₃ by over half.", "We haven't compared a gradient at Po with measurement, so the known error doesn't cover it.", "The remaining notes are on the crystal's structure and ground state.", "Nearly all the compounds of Cm and Po from which the hull is built are copies of like elements' compounds, so a missing competing phase is likelier than usual.", "The ground state's band edges weren't searched for again with spin–orbit coupling, so its gap with that may be too wide. The ground state's two gaps alone don't show whether spin–orbit coupling has inverted the bands.", "Without spin–orbit coupling, the gap in r²SCAN of a compound of Pb, Bi or Po can be far wider than the real one, as it is in PbTe and Bi₂Te₃.", "With spin–orbit coupling a gap in r²SCAN is usually too narrow, unless the bands are inverted, so it needn't be nearer the real one than the gap without.", "r²SCAN can choose the wrong magnetic order, or give one to a crystal that really has none."], "caution": "Some of these results are doubtful; see the notes after them.", "values": {"sites": {"Li": {"Vzz_1e21_V_per_m2": -0.014, "asymmetry": 0.48, "Vzz_axis": "at right angles to c", "isotope": "7Li", "quadrupole_coupling_size_MHz": 0.013, "highest_NQR_line_MHz": 0.007}, "Cm": {"Vzz_1e21_V_per_m2": null}, "Mo1": {"Vzz_1e21_V_per_m2": -0.41, "asymmetry": 0.09, "isotope": "95Mo", "quadrupole_coupling_size_MHz": 0.221, "highest_NQR_line_MHz": 0.066}, "Mo2": {"Vzz_1e21_V_per_m2": 9.16, "asymmetry": 0.0, "isotope": "95Mo", "quadrupole_coupling_size_MHz": 4.87, "highest_NQR_line_MHz": 1.46}, "Mo3": {"Vzz_1e21_V_per_m2": 4.07, "asymmetry": 0.95, "isotope": "95Mo", "quadrupole_coupling_size_MHz": 2.17, "highest_NQR_line_MHz": 0.578}, "Po": {"Vzz_1e21_V_per_m2": 28.6, "asymmetry": 0.21}, "O1": {"Vzz_1e21_V_per_m2": 2.48, "asymmetry": 0.2, "isotope": "17O", "quadrupole_coupling_size_MHz": 1.53, "highest_NQR_line_MHz": 0.456}, "O2": {"Vzz_1e21_V_per_m2": 4.91, "asymmetry": 0.35, "isotope": "17O", "quadrupole_coupling_size_MHz": 3.04, "highest_NQR_line_MHz": 0.891}, "O3": {"Vzz_1e21_V_per_m2": 4.45, "asymmetry": 0.37, "isotope": "17O", "quadrupole_coupling_size_MHz": 2.75, "highest_NQR_line_MHz": 0.806}, "O4": {"Vzz_1e21_V_per_m2": 2.62, "asymmetry": 0.55, "isotope": "17O", "quadrupole_coupling_size_MHz": 1.62, "highest_NQR_line_MHz": 0.462}}}, "structure": {"cell": {"a": 5.164, "c": 11.251}, "sites": [["Li", "2g", 0, 0.5, 0.2805], ["Cm", "1a", 0, 0, 0], ["Mo", "1b", 0, 0, 0.5], ["Mo", "1c", 0.5, 0.5, 0], ["Mo", "2g", 0, 0.5, 0.7432], ["Po", "1d", 0.5, 0.5, 0.5], ["O", "4h", 0.1508, 0.2636, 0.8319], ["O", "4h", 0.174, 0.7481, 0.417], ["O", "4h", 0.2474, 0.6657, 0.6587], ["O", "4h", 0.2533, 0.3453, 0.0838]], "relaxed_in": "r²SCAN", "starting_structure": "a guess, made by putting other elements into another crystal's structure, with its cell estimated from like compounds, by learned potentials and a fit to DFT's volumes"}, "ground_state": {"method": "r²SCAN", "program": "dft", "energy_above_hull_meV_per_atom": 41, "magnetic_order": "antiferromagnetic"}, "notes_on_the_results": {"notes": ["In 10²¹ V/m², Vzz comes out as −8.17 (asymmetry 0.00) at Cm. That isn't given as a value, since the f shell may be partly filled, and this calculation can't be relied on for which of its orbitals are filled.", "The gradients are those of the magnetic state, whose order, uneven filling of the orbitals or slight distortion can give a site a gradient or an asymmetry that the structure's symmetry forbids. Where it makes a site's atoms differ, the largest is given. Vzz runs from +3.95 to +4.07 at Mo3. An NQR line leaves out the hyperfine field of that order, which would split it.", "Where the asymmetry is near 1, Vzz's sign and axis say little.", "The remaining notes are on the crystal's structure and ground state.", "The crystal's relaxation moved far from the starting structure."]}, "run_times": {"this_property": ["r²SCAN single point with electric field gradients (48 atoms, 192 k-points, spin-polarised): 6.0 min on 16 vCPUs (AMD EPYC)."]}}